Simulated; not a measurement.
{"formula": "HfNbBi", "space_group": "C2/m", "property": "Bader charges", "method": {"name": "r²SCAN, with Bader's analysis of the density", "program": "our DFT code", "known_error": "In our tests on over 100 crystals, our DFT code's and VASP's mean charges of an element differed by 0.01 e in the median, and by about 0.3 e at most, in perchlorates, where our DFT code's match a calculation with all the electrons."}, "notes": ["A Bader charge is not an oxidation state: in a salt it's usually smaller, and in an alloy it also counts how the atoms share the space.", "Our own script averages the atoms' charges, and gives any maximum of the density on a bond between two like atoms of a non-metal or metalloid to those atoms.", "Electrons between the atoms, as in an electride, count as an atom's unless the density has a maximum there.", "The values leave out spin–orbit coupling."], "structure": {"cell": {"a": 10.818, "b": 3.628, "c": 7.616, "beta": 108.8}, "sites": [["Hf", "4i", 0.0825, 0, 0.2153], ["Nb", "4i", 0.3599, 0, 0.054], ["Bi", "4i", 0.1634, 0, 0.6562]], "relaxed_in": "r²SCAN", "starting_structure": "a calculated one from the Alexandria database"}, "values": {"mean_charges_e": {"Hf": 0.9, "Nb": -0.02, "Bi": -0.88}, "mean_basin_volumes_Å3": {"Hf": 18.9, "Nb": 19.8, "Bi": 32.0}}, "ground_state": {"method": "r²SCAN", "program": "our DFT code", "energy_above_hull_meV_per_atom": 64, "magnetic_order": "none"}, "run_times": {"this_property": ["Our DFT code, r²SCAN single point with Bader charges (6 atoms, 768 k-points): 8 s on 16 vCPUs (AMD EPYC)."]}}